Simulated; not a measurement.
{"formula": "MgZn4Al2", "space_group": "I4/mmm", "property": "optical response and colour of a metal", "method": {"name": "r²SCAN", "program": "dft", "known_error": "In our tests on 21 metals, its reflectance near 633 nm missed the measured one by 4 percentage points in the median, but by 19 to 28 in copper, TiN and AuAl₂, and in an earlier test by 38 in VN."}, "notes": ["The spectrum is that of independent particles, without local fields or spin–orbit coupling. The free electrons' damping isn't calculated, but taken as 0.1 eV. The transitions between bands are smeared by 0.1 eV, and their lifetimes, which would smooth peaks and dips, are left out.", "A reflectance is a flat surface's at normal incidence, and the colour is that of its mirror reflection in daylight. They and ε are means over polarisations. The film is free-standing and has that mean ε, and the sunlight is AM1.5G. The sphere is far smaller than the wavelength, and a value for a range is a mean over photon energy. The dip is the lowest clear local minimum from 390 to 750 nm, and its place is only rough.", "The lowest plasmon is taken as the first energy at which ε₁ rises through zero with an ε₂ under 2, or under 5 if that zero is sharp. The strongest peak of energy loss can lie far higher. Over 8 eV ε₁ often grazes zero, so the plasmon can be many eV wide, and another zero could have counted. Its energy hasn't been tested against measurement."], "values": {"unscreened_plasma_energy_of_free_electrons_eV": 7.8, "least_unscreened_plasma_energy_over_polarisations_eV": 7.65, "polarisation_of_plasmon_and_onset": "none, as they are those of the mean ε", "lowest_plasmon_eV": 13.53, "interband_onset_eV": null, "reflectance_percent": {"450 nm": 84, "550 nm": 84, "633 nm": 83, "650 nm": 82}, "permittivity_at_633_nm": {"ε1": -42, "ε2": 36}, "dip_in_reflectance": {"wavelength_nm": 720, "reflectance_percent": 77}, "interband_ε2": {"0.5 eV": 114, "0.75 eV": 116, "1 eV": 78, "1.25 eV": 58, "1.5 eV": 43, "2 eV": 31, "3 eV": 10, "5 eV": 1.8}, "plasmonic_quality_−ε1/ε2_at_633_nm": 1.2, "colour_CIELAB": {"L*": 93, "a*": 0, "b*": 0, "C*": 0}, "sunlight_absorbed_by_an_opaque_piece_percent": 17, "daylight_through_a_10_nm_film_percent": 10, "width_of_hyperbolic_range_eV": 0.0, "absorption_of_a_small_sphere_in_water_um2_per_um3": {"400 to 700 nm": 5.1, "700 to 1350 nm": 1.7}, "mean_interband_ε2_from_800_to_2500_nm": 81}, "structure": {"cell": {"a": 6.6, "c": 5.144}, "sites": [["Mg", "2a", 0, 0, 0], ["Zn", "8h", 0.3052, 0.3052, 0], ["Al", "4d", 0, 0.5, 0.25]], "relaxed_in": "r²SCAN", "starting_structure": "a calculated one from the Alexandria database"}, "ground_state": {"method": "r²SCAN", "program": "dft", "energy_above_hull_meV_per_atom": 83, "magnetic_order": "none"}, "notes_on_the_results": {"notes": ["The free electrons' plasma energy is 7.80 eV (7.9 across c and 7.6 along c). With the transitions between bands, the lowest plasmon lies at 13.53 eV, where the mean ε₁ rises through zero and ε₂, with the free electrons' part, is 0.40.", "The mean ε₂ of the transitions between bands is already over 1 at 0.3 eV, the lowest energy that is looked at, so no onset is given. A clear window, in which it stays under 1 just above the plasmon, is looked for only where the plasmon lies under 5 eV.", "At 633 nm, depending on the polarisation, it reflects 85% across c and 81% along c, a contrast of 3 points by the unrounded values.", "The absorption of a small sphere of it in water has no strong, clear peak between 0.5 and 5 eV, but rises to 59 μm² per μm³ by 5 eV. The sphere's plasmon needs ε₁ near −3.5 and a small ε₂.", "The remaining notes are on the crystal's structure and ground state.", "The crystal's relaxation began in space group C2/m with 7 atoms in the primitive cell, and ended within 0.03 Å of the higher symmetry of space group I4/mmm."]}, "run_times": {"this_property": ["r²SCAN single point with independent-particle optics (7 atoms, 9×9×9 k-mesh, 70 bands, k·p interpolation between the k-points): 65 s on 4 vCPUs (Intel Xeon)."]}}